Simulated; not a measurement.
{"formula": "Mg2Ge", "space_group": "P-62m", "property": "optical response and colour of a metal", "method": {"name": "r²SCAN", "program": "dft", "known_error": "In our tests on 21 metals, its reflectance near 633 nm missed the measured one by 4 percentage points in the median, but by 19 to 28 in copper, TiN and AuAl₂, and in an earlier test by 38 in VN."}, "notes": ["The spectrum is that of independent particles, without local fields or spin–orbit coupling. The free electrons' damping isn't calculated, but taken as 0.1 eV. The transitions between bands are smeared by 0.1 eV, and their lifetimes, which would smooth peaks and dips, are left out.", "A reflectance is a flat surface's at normal incidence, and the colour is that of its mirror reflection in daylight. They and ε are means over polarisations. The film is free-standing and has that mean ε, and the sunlight is AM1.5G. The sphere is far smaller than the wavelength, and a value for a range is a mean over photon energy.", "The lowest plasmon is taken as the first energy at which ε₁ rises through zero with an ε₂ under 2, or under 5 if that zero is sharp. The strongest peak of energy loss can lie far higher. Over 8 eV ε₁ often grazes zero, so the plasmon can be many eV wide, and another zero could have counted. Its energy hasn't been tested against measurement."], "values": {"unscreened_plasma_energy_of_free_electrons_eV": 3.19, "least_unscreened_plasma_energy_over_polarisations_eV": 2.4, "polarisation_of_plasmon_and_onset": "along c", "lowest_plasmon_eV": 13.97, "interband_onset_eV": null, "reflectance_percent": {"450 nm": 63, "550 nm": 58, "633 nm": 54, "650 nm": 54}, "permittivity_at_633_nm": {"ε1": 23, "ε2": 28}, "interband_ε2": {"0.5 eV": 8.0, "0.75 eV": 2.4, "1 eV": 4.0, "1.25 eV": 8.3, "1.5 eV": 19, "2 eV": 29, "3 eV": 25, "5 eV": 5.5}, "colour_CIELAB": {"L*": 81, "a*": -1, "b*": -4, "C*": 4}, "sunlight_absorbed_by_an_opaque_piece_percent": 47, "daylight_through_a_10_nm_film_percent": 12, "width_of_hyperbolic_range_eV": 0.16, "absorption_of_a_small_sphere_in_water_um2_per_um3": {"400 to 700 nm": 7.1, "700 to 1350 nm": 2.6}, "mean_interband_ε2_from_800_to_2500_nm": 7.4}, "structure": {"cell": {"a": 7.073, "c": 4.128}, "sites": [["Mg", "3f", 0.4064, 0, 0], ["Mg", "3g", 0.7437, 0, 0.5], ["Ge", "1a", 0, 0, 0], ["Ge", "2d", "1/3", "2/3", 0.5]], "relaxed_in": "r²SCAN", "starting_structure": "a calculated one from the Alexandria database"}, "ground_state": {"method": "r²SCAN", "program": "dft", "energy_above_hull_meV_per_atom": 101, "magnetic_order": "none"}, "notes_on_the_results": {"notes": ["The free electrons' plasma energy is 3.19 eV (2.4 across c and 4.4 along c). The plasmon is given for light polarised along c, where the crystal conducts best. That polarisation's ε₁ first rises through zero at 0.93 eV, but with an ε₂ of 6.8 that is too damped to count as a plasmon. The lowest zero that is sharp, or has little loss, is the plasmon at 13.97 eV.", "Up to 8 eV, the mean ε₂ of the transitions between bands has a local peak of 36 at 2.6 eV. For light polarised along c, the ε₂ of the transitions between bands is already over 1 at 0.3 eV, the lowest energy that is looked at, so no onset is given. A clear window, in which it stays under 1 just above the plasmon, is looked for only where the plasmon lies under 5 eV.", "At 633 nm, depending on the polarisation, it reflects 57% across c and 48% along c, a contrast of 10 points by the unrounded values.", "Between 0.5 and 5 eV, a small sphere of it in water absorbs with its most prominent peak at 0.88 eV, where its cross-section for each volume is 4.8 μm² per μm³ and ε is −2.7 + 6.9i for the polarisation that absorbs most. By 5 eV that cross-section has risen further, to 64. The sphere's plasmon needs ε₁ near −3.5 and a small ε₂.", "From 0.64 eV to 0.80 eV the crystal is hyperbolic: ε₁ is negative for one polarisation and positive for another, and in both larger in size than ε₂. The loss matters least at 0.68 eV, where ε is 9.9 + 4.7i across c and −19 + 9.3i along c. Its lower end is set by the positive ε₁, and just beyond it ε is 6.8 + 6.9i across c. Its upper end is set by the negative ε₁, and just beyond it ε is −7.2 + 7.3i along c.", "The remaining notes are on the crystal's structure and ground state.", "The crystal lies 101 meV per atom above another structure of this formula, a measured one (COD 9009014) in space group Fm-3m."]}, "run_times": {"this_property": ["r²SCAN single point with independent-particle optics (9 atoms, 396 k-points, 52 empty bands): 7.6 min on 4 vCPUs (AMD EPYC)."]}}